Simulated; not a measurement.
{"property": "core-level binding energies and their shifts (XPS)", "surface": "Mo(110), with half a layer of O in threefold hollows (2×1)", "species": "CF3COOH (trifluoroacetic acid), after a reaction on the surface. It is split into C2F3O2 (bonded to the surface's Mo) and H (bonded to the surface's Mo). Within the adsorbate 1 O–H bond opened.", "structure_from": "r²SCAN+rVV10 in our DFT code relaxed it, after a search with a learned potential. That search was for the whole adsorbate and met this product on the way, so other products may lie lower, and the barrier to it wasn't calculated. In that functional it lies at -1.67 eV from the clean slab and the free adsorbate.", "series": ["Core levels of the products of the adsorption of the carboxylic acids, RCOOH, on Mo(110), with half a layer of O in threefold hollows (2×1), changing the group R", "Core levels of the products of the adsorption of CF3COOH on metals with adsorbed O, changing the metal, with its usual cover of O", "Core levels of the products of the adsorption of CF3COOH on the metals, nitrides and oxides that meet in selective deposition, changing the surface"], "slab": "The slab was cut from the bulk crystal, with 4 atomic layers. The lowest 2 are held at the bulk's places. Here its cell has 64 Mo, 10 O, 2 C, 3 F and H in all, on 1.12 nm², which makes 0.89 of the added species per nm². The pattern of O is borrowed from W(110).", "definition": "A binding energy is the energy that takes one electron out of that atom's core shell, with the other electrons relaxed and the nuclei held, as in the main line of an X-ray photoelectron spectrum (XPS). It counts from the Fermi level. For a shift from a gas, the clean face's work function is added. A shift is this line less the other, so that a positive one is a higher binding energy. Its initial-state part is the change in the depth of the shell's Kohn–Sham level without a hole, and its final-state part is the rest, which is negative where the hole is better screened. Satellites, multiplets and vibrations are left out.", "method": "Plane-wave PAW DFT in VASP 6.6.1, in r²SCAN, RPBE and PBEsol, all on that one structure, with a cutoff of 450 eV, real-space projectors, Gaussian smearing of 0.15 eV, a Γ-centred 3×3 mesh, and the Coulomb kernel cut off across the vacuum. The PAW files are Mo_sv, O, C, F and H. Each energy is the difference of two self-consistent total energies, with and without the hole (ΔSCF). The hole is spherical and has no spin, and the rest of the core is frozen. The runs have no spin. The electron goes to the Fermi level. Our own classical correction, for a charge and its mirror image with the calculated dipole, takes out the repulsion of the hole's periodic images. Charges are Bader's, from critic2, and count the hole's own. They're only a rough guide to a shift, since a hole makes its atom's basin swell, and the border between two atoms of one element moves easily. So a species' gain of Bader electrons overstates what the hole draws from the slab, most of all where its atom is bonded to the surface. A bond here is a distance within about 0.4 Å of the sum of two covalent radii.", "scale": "The calculation gives only differences, so each functional is made to match one measured line of each element, which no shift depends on: O 1s at 539.9 eV in H2O gas (as given by Ozaki et al., 2016); F 1s at 694.31 eV in HF gas (as given by Beach, 1985); C 1s at 290.84 eV in CH4 gas (as given by Wang and Chong, 2025); Mo 3d5/2 at 227.9 eV from the Fermi level in molybdenum (as given by the X-Ray Data Booklet).", "known_errors": "Our lab check was on faces of metals, clean and with atoms or small molecules. r²SCAN missed 19 measured shifts of the substrate's own top atoms by 0.07 eV on average, or 20% of their mean size (RPBE by 0.06 eV and PBEsol by 0.06 eV), and by 0.1 at most, and had the right sign in 15 of the 15 of 0.2 eV or more. It missed 34 binding energies by 0.20 eV on average, or 0.05% (RPBE by 0.26 eV and PBEsol by 0.27 eV), and by 0.7 at most. In a change of those from one species or surface to another it missed by 0.29 eV, or 23% of the changes' mean size. That met our own marks. It had no case like this one, with such a species on this sort of substrate, so these values' errors may be larger. On the molecules by which we chose the PAW files, r²SCAN's shifts differed on average from those of all-electron PySCF, whose whole core relaxes, by 0.03 eV for O (2%; 8 molecules; 0.05 eV in the final-state part alone), 0.03 eV for F (3%; 8 molecules; 0.01 eV in the final-state part alone), 0.05 eV for C (1%; 10 molecules; 0.03 eV in the final-state part alone) and 0.17 eV for Mo (3%; 4 molecules; 0.04 eV in the final-state part alone). In tests on Al, Cu or Ru, a line moved by 0.02 eV on average and 0.07 at most with the holes twice as far apart, at the same coverage (6 holes, in PBEsol); by 0.01 eV on average and 0.02 at most with a finer k-mesh (6 holes, in PBEsol); by 0.04 eV on average and 0.14 at most with a cutoff of 600 eV and exact projectors (6 holes, in r²SCAN). At the top of a tall species the holes' distance moved one by 0.11 eV. No thicker slab of a metal was tested. No shift of a surface species from a free molecule was checked against measurements, and such a one also has the error of the face's vacuum level. The lines are for this coverage, and include the field of the species in the other cells. In three PBEsol tests outside metals, a quarter of the coverage moved a line by 0.14 to 0.37 eV, or 14 to 27% of the species' change to the vacuum level. A line also depends on its structure: bonds 0.02 Å shorter moved one molecule's Hf 4f by 0.22 eV.", "not_calculated": "The lines of 1 further sort of atom in or beside the species.", "substrate": {"about": "Its own lines are of a hole in a supercell of 64 atoms of the bulk crystal, at the slab's calculated lattice. The scales' crystals have lattices of their own, so even a pure metal's line can differ a little from the one that sets its scale.", "binding_energy_eV": {"Mo 3d5/2": {"r²SCAN": 227.9, "RPBE": 227.9, "PBEsol": 227.9}}, "clean_face's_work_function_eV": {"r²SCAN": 5.09, "RPBE": 4.9, "PBEsol": 5.16}, "work_function_with_the_species_in_r²SCAN_eV": 5.49}, "lines": [{"line": "O 1s", "atom": "O1", "which_is": "O in C2F3O2, bonded to C, and to 3 Mo of the surface", "atoms_like_it_with_itself": 1, "bond_lengths_ang": {"C": [1.35], "surface Mo": [2.14, 2.33, 2.34]}, "height_over_the_clean_face's_outermost_heavy_atom_ang": 0.4, "binding_energy_eV": {"r²SCAN": 532.34, "RPBE": 532.27, "PBEsol": 532.46}, "shifts": [{"from": "free CF3COOH's O bonded to C", "eV": {"RPBE": -2.11, "PBEsol": -1.87}, "initial-state_part_in_r²SCAN_eV": 1.51, "final-state_part_in_r²SCAN_eV": -3.54}], "in_r²SCAN": {"bader_charge_without_and_with_the_hole_e": [-1.22, -0.76], "species'_gain_of_bader_electrons_with_the_hole": 0.44, "correction_for_the_hole's_images_already_included_eV": -0.02}}, {"line": "F 1s", "atom": "F2", "which_is": "F in C2F3O2, bonded to C", "atoms_like_it_with_itself": 3, "bond_lengths_ang": {"C": [1.32]}, "height_over_the_clean_face's_outermost_heavy_atom_ang": 4.0, "binding_energy_eV": {"r²SCAN": 688.06, "RPBE": 688.0, "PBEsol": 687.99}, "shifts": [{"from": "free CF3COOH's F bonded to C", "eV": {"r²SCAN": -1.42, "RPBE": -1.46, "PBEsol": -1.39}, "initial-state_part_in_r²SCAN_eV": -0.03, "final-state_part_in_r²SCAN_eV": -1.39}], "in_r²SCAN": {"bader_charge_without_and_with_the_hole_e": [-0.66, 0.06], "species'_gain_of_bader_electrons_with_the_hole": 0.38, "correction_for_the_hole's_images_already_included_eV": -0.4}}, {"line": "C 1s", "atom": "C3", "which_is": "C in C2F3O2, bonded to 2 O and C", "atoms_like_it_with_itself": 1, "bond_lengths_ang": {"O": [1.19, 1.35], "C": [1.54]}, "height_over_the_clean_face's_outermost_heavy_atom_ang": 1.7, "binding_energy_eV": {"r²SCAN": 287.48, "RPBE": 287.22, "PBEsol": 287.35}, "shifts": [{"from": "free CF3COOH's C bonded to 2 O and C", "eV": {"r²SCAN": -3.83, "RPBE": -3.89, "PBEsol": -3.74}, "initial-state_part_in_r²SCAN_eV": 0.11, "final-state_part_in_r²SCAN_eV": -3.94}], "in_r²SCAN": {"bader_charge_without_and_with_the_hole_e": [1.69, 0.48], "species'_gain_of_bader_electrons_with_the_hole": 0.88, "correction_for_the_hole's_images_already_included_eV": 0.0}}, {"line": "O 1s", "atom": "O4", "which_is": "O in C2F3O2, bonded to C", "atoms_like_it_with_itself": 1, "bond_lengths_ang": {"C": [1.19]}, "height_over_the_clean_face's_outermost_heavy_atom_ang": 2.0, "binding_energy_eV": {"r²SCAN": 531.38, "RPBE": 531.26, "PBEsol": 531.34}, "shifts": [{"from": "free CF3COOH's O bonded to C", "eV": {"r²SCAN": -2.99, "RPBE": -3.12, "PBEsol": -2.99}, "initial-state_part_in_r²SCAN_eV": 0.27, "final-state_part_in_r²SCAN_eV": -3.26}], "in_r²SCAN": {"bader_charge_without_and_with_the_hole_e": [-1.13, -0.71], "species'_gain_of_bader_electrons_with_the_hole": 0.7, "correction_for_the_hole's_images_already_included_eV": -0.02}}, {"line": "C 1s", "atom": "C5", "which_is": "C in C2F3O2, bonded to 3 F and C", "atoms_like_it_with_itself": 1, "bond_lengths_ang": {"F": [1.32, 1.34, 1.34], "C": [1.54]}, "height_over_the_clean_face's_outermost_heavy_atom_ang": 2.7, "binding_energy_eV": {"r²SCAN": 291.97, "RPBE": 291.66, "PBEsol": 291.7}, "shifts": [{"from": "free CF3COOH's C bonded to 3 F and C", "eV": {"r²SCAN": -2.07, "RPBE": -2.16, "PBEsol": -2.07}, "initial-state_part_in_r²SCAN_eV": 0.0, "final-state_part_in_r²SCAN_eV": -2.07}], "in_r²SCAN": {"bader_charge_without_and_with_the_hole_e": [1.92, 0.88], "species'_gain_of_bader_electrons_with_the_hole": 0.57, "correction_for_the_hole's_images_already_included_eV": -0.12}}, {"line": "Mo 3d5/2", "atom": "Mo6", "which_is": "surface Mo bonded to H, O and 10 Mo, and to O of the species", "atoms_like_it_with_itself": 1, "bond_lengths_ang": {"H": [1.85], "O": [2.07], "Mo": "2.64 to 3.24", "species O": [2.34]}, "height_over_the_clean_face's_outermost_heavy_atom_ang": -1.1, "binding_energy_eV": {"r²SCAN": 228.22, "RPBE": 228.17, "PBEsol": 228.17}, "shifts": [{"from": "the substrate's own line", "eV": {"r²SCAN": 0.32, "RPBE": 0.28, "PBEsol": 0.27}, "initial-state_part_in_r²SCAN_eV": 0.45, "final-state_part_in_r²SCAN_eV": -0.13}], "in_r²SCAN": {"bader_charge_without_and_with_the_hole_e": [0.68, 0.22], "correction_for_the_hole's_images_already_included_eV": 0.0}}, {"line": "Mo 3d5/2", "atom": "Mo7", "which_is": "surface Mo bonded to H, O and 10 Mo", "atoms_like_it_with_itself": 1, "bond_lengths_ang": {"Mo": "2.61 to 3.18"}, "height_over_the_clean_face's_outermost_heavy_atom_ang": -1.2, "binding_energy_eV": {"r²SCAN": 228.11, "RPBE": 228.06, "PBEsol": 228.05}, "shifts": [{"from": "the substrate's own line", "eV": {"r²SCAN": 0.22, "RPBE": 0.16, "PBEsol": 0.15}, "initial-state_part_in_r²SCAN_eV": 0.32, "final-state_part_in_r²SCAN_eV": -0.1}], "in_r²SCAN": {"bader_charge_without_and_with_the_hole_e": [0.49, 0.04], "correction_for_the_hole's_images_already_included_eV": 0.0}}, {"line": "Mo 3d5/2", "atom": "Mo8", "which_is": "surface Mo bonded to O and 10 Mo, and to O of the species", "atoms_like_it_with_itself": 1, "bond_lengths_ang": {"O": [2.06], "Mo": "2.64 to 3.16", "species O": [2.14]}, "height_over_the_clean_face's_outermost_heavy_atom_ang": -1.1, "binding_energy_eV": {"r²SCAN": 228.24, "RPBE": 228.19, "PBEsol": 228.19}, "shifts": [{"from": "the substrate's own line", "eV": {"r²SCAN": 0.34, "RPBE": 0.3, "PBEsol": 0.3}, "initial-state_part_in_r²SCAN_eV": 0.45, "final-state_part_in_r²SCAN_eV": -0.11}], "in_r²SCAN": {"bader_charge_without_and_with_the_hole_e": [0.6, 0.15], "correction_for_the_hole's_images_already_included_eV": 0.0}}, {"line": "Mo 3d5/2", "atom": "Mo9", "which_is": "surface Mo bonded to 2 O and 10 Mo, and to O of the species", "atoms_like_it_with_itself": 1, "bond_lengths_ang": {"O": [2.06], "Mo": "2.66 to 3.15", "species O": [2.33]}, "height_over_the_clean_face's_outermost_heavy_atom_ang": -1.1, "binding_energy_eV": {"r²SCAN": 228.35, "RPBE": 228.3, "PBEsol": 228.3}, "shifts": [{"from": "the substrate's own line", "eV": {"r²SCAN": 0.46, "RPBE": 0.41, "PBEsol": 0.41}, "initial-state_part_in_r²SCAN_eV": 0.57, "final-state_part_in_r²SCAN_eV": -0.11}], "in_r²SCAN": {"bader_charge_without_and_with_the_hole_e": [0.76, 0.3], "correction_for_the_hole's_images_already_included_eV": 0.0}}], "agreement_of_the_functionals": {"shifts_whose_sign_they_agree_on": 9, "shifts_whose_sign_they_disagree_on": 0, "their_mean_span": "0.10 eV, or 7% of the shifts' mean size"}, "clean_face's_top_atoms'_binding_energies_in_r²SCAN_eV": ["O bonded to 3 Mo, 0.0 Å deep: 530.12", "Mo bonded to 2 O and 10 Mo, 1.1 Å deep: 228.29", "Mo bonded to O and 10 Mo, 1.2 Å deep: 228.05", "Mo bonded to 14 Mo, 3.4 Å deep: 228.01"], "structure": {"about": "In Å, with z along the outward normal. The atoms with lines are numbered, and the rest of the species and the slab's nearest atoms follow.", "cell_ang": [[10.891, 0.0, 0.0], [-3.63, 10.268, 0.0], [0.0, 0.0, 22.0]], "atoms": ["O1 0.00 0.00 0.00", "F2 -0.23 0.12 3.52", "C3 0.17 -0.44 1.26", "O4 0.60 -1.52 1.54", "C5 -0.26 0.62 2.30", "Mo6 0.19 1.76 -1.53", "Mo7 -0.69 4.31 -1.60", "Mo8 1.17 -0.87 -1.56", "Mo9 -1.49 -0.90 -1.55", "F 0.57 1.67 2.23", "F -1.51 1.05 2.04", "H -1.00 2.67 -0.44", "O 0.74 5.16 -0.43", "O -2.91 0.03 -0.43", "O 2.63 0.01 -0.42", "O -1.99 -2.55 -0.42", "O 1.72 2.60 -0.40", "Mo -3.30 4.24 -1.55", "Mo 2.04 -3.36 -1.59", "Mo -2.44 1.67 -1.57", "Mo 0.33 5.54 -3.76", "Mo -1.50 2.97 -3.81", "Mo 2.13 0.40 -3.73", "Mo -2.40 -2.18 -3.77", "Mo 0.32 -2.16 -3.80", "Mo -0.58 0.41 -3.78", "Mo 1.24 2.97 -3.75", "Mo -0.57 -3.47 -1.54", "Mo -4.30 -0.79 -1.63", "Mo 3.99 -0.92 -1.56", "Mo 2.16 4.21 -1.55", "Mo 3.07 1.64 -1.55", "Mo -2.40 5.54 -3.81", "O 3.47 -2.55 -0.43", "Mo -3.40 -3.36 -1.61"]}, "run_times": ["the ground state of a slab in VASP, in PBEsol and then RPBE and then r²SCAN (80 atoms): 5,061 s on 16 vCPUs (AMD EPYC).", "a core hole of a slab in VASP, in PBEsol and then RPBE and then r²SCAN, 9 runs (80 atoms): 2,622 to 4,213 s each on 16 vCPUs (AMD EPYC, Intel Xeon)."]}